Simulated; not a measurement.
{"formula": "Mg2CrV3S8", "space_group": "R-3m", "property": "magnetocrystalline anisotropy and orbital moments", "method": {"name": "r²SCAN with spin–orbit coupling, in the projected form, by second variation, without the spins' canting", "program": "dft", "known_error": "Our tests hardly cover such a crystal, and so don't give its error. r²SCAN has no unique form for spins that can tilt. On 60 random magnets with small cells, in the DFT code but with older PAW data and coarser k-meshes, the spin–orbit part in its multicollinear form, which we trust less, differed from the projected form's by a median of 21%, and had the other sign for 6."}, "notes": ["The anisotropy field is 2K/M, the magnetic hardness is √(K/μ₀M²), and the bound on the energy product is for a coercivity as large as that field.", "The anisotropy is for 0 K, and includes the dipolar energy. We haven't tested the orbital moments against measurements.", "An element's sites are numbered as they come in the structure.", "The remaining notes are on the crystal's structure and ground state.", "r²SCAN can choose the wrong magnetic order, or give one to a crystal that really has none."], "caution": "Some of these results are doubtful; see the notes after them.", "values": {"anisotropy_constant_MJ_per_m3": 0.18, "anisotropy_energy_meV_per_magnetic_atom": 0.076, "easy_axis": "c", "direction_is_clear_of_the_known_error": null, "anisotropy_field_T": 1.2, "magnetic_hardness_parameter": 1.22, "bound_on_the_energy_product_kJ_per_m3": 30, "spin_magnetisation_T": 0.39, "orbital_moments_μB": {"spins along c": {"Cr": -0.018, "V": -0.035}, "spins along a": {"Cr": -0.017, "V": -0.025}}}, "structure": {"cell": {"a": 7.176, "c": 18.021}, "sites": [["Mg", "6c", 0, 0, 0.3744], ["Cr", "3a", 0, 0, 0], ["V", "9d", 0.5, 0, 0.5], ["S", "6c", 0, 0, 0.2389], ["S", "18h", 0.1503, 0.8497, 0.0855]], "relaxed_in": "r²SCAN", "starting_structure": "a calculated one from the Alexandria database"}, "ground_state": {"method": "r²SCAN", "program": "dft", "energy_above_hull_meV_per_atom": 42, "magnetic_order": "ferromagnetic"}, "notes_on_the_results": {"notes": ["These values may be far off, even in sign, since it is an insulator whose V has 2 of one spin's d orbitals, and none of the other's, over 80% full.", "Spin–orbit coupling is added to the collinear state by second variation. In r²SCAN the spin moments within atomic spheres are Cr 2.81, V 1.75, S1 −0.06, S2 −0.04 μB. The magnetic atoms are taken to be those of Cr and V. Without spin–orbit coupling, and on a rough k-mesh, the gap is about 0.3 eV.", "The easy axis comes out as c. Spins at right angles to it, along a, cost 0.076 meV per magnetic atom more, so K = 0.181 MJ/m³. In our tests on insulators semilocal functionals have missed by as much as this K, so which direction is easiest is in some doubt.", "In meV per magnetic atom, the energy along a less that along c is made of +0.071 from spin–orbit coupling in second variation and +0.005 from the dipolar fields between the atoms (without a sample's shape). Half the change in each element's spin–orbit energy is Mg +0.000, Cr +0.002, V +0.059, S +0.009. That splits what two elements cause together equally between them, and would add up to the first part if second order were exact.", "Orbital moments are means over a site's atoms, projected on orthogonalised (Löwdin) atomic orbitals, in second variation, and positive where parallel to the atom's spin.", "The dipolar part is summed over the spin density of the run without spin–orbit coupling. It leaves out each atom's field on itself, taking an atom to be all the points that lie nearest to it.", "In its projected form, r²SCAN sees the spin density only along the direction that is being tested, so a tilt of the spins away from that direction has no exchange field. Symmetry lets the spins cant when they lie along some of these directions. The projected form leaves out the energy of that canting, which can exceed the whole anisotropy, and reverse its sign. Second variation in the multicollinear form, which includes canting but can also give an ion a false anisotropy, above all one of spin ½, would make the whole energy along a less that along c +0.032 meV per magnetic atom, in place of +0.076.", "The finest k-mesh has 512 points, with a smearing of 0.05 eV. The directions are compared by their free energies at that smearing. The PAW data and the cutoff, of 528 eV, are the defaults of the DFT code.", "The remaining notes are on the crystal's structure and ground state.", "The crystal's relaxation began in space group R3m with 14 atoms in the primitive cell, and ended within 0.03 Å of the higher symmetry of space group R-3m.", "Calculated moments can open a gap as narrow as this crystal's in one that is really a metal, as r²SCAN's do in TaSe₂, though a real gap may also be wider."]}, "run_times": {"this_property": ["r²SCAN single point (14 atoms, 4×4×4 k-mesh, spin-polarised): 37 s on 4 vCPUs (Intel Xeon).", "NumPy and SciPy, dipolar sum over the spin density: 16 s on 4 vCPUs (Intel Xeon).", "r²SCAN single point with force-theorem magnetic anisotropy, continued from the converged state, 2 runs (14 atoms, 4×4×4 k-mesh, 8×8×8 k-mesh for the non-self-consistent bands, spin-polarised): 3.7 to 4.7 min each on 4 vCPUs (Intel Xeon).", "Together these used 37 vCPU-minutes."]}}